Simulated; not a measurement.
{"formula": "Ca2Pd6SiB", "space_group": "R-3m", "property": "electric field gradients and quadrupole couplings", "method": {"name": "r²SCAN", "program": "our DFT code", "known_error": "In our tests on 74 crystals, 83 quadrupole couplings of various elements lay typically 10% from the measured ones, and within 25% four times in five, though small ones can be far off."}, "notes": ["The gradients are for atoms at rest. Vzz is the tensor's principal value of largest size. A coupling is the size of eQVzz/h, for the isotope's tabulated quadrupole moment Q (Stone, IAEA, INDC(NDS)-0833, 2021).", "The gradient at Pd is what is left of large parts that cancel. In our repeats of gradients over 0.3 × 10²¹ V/m² that passed our other checks, our DFT code's and VASP's sizes differed by over a quarter at 3 of 36 sites of Pd and 12 of 55 of Pt."], "caution": "Some of these results are doubtful; see the notes after them.", "values": {"sites": {"Ca": {"Vzz_1e21_V_per_m2": 0.73, "asymmetry": 0.0, "isotope": "43Ca", "quadrupole_coupling_size_MHz": 0.721, "highest_NQR_line_MHz": 0.154}, "Pd": {"Vzz_1e21_V_per_m2": -8.1, "asymmetry": 0.26, "isotope": "105Pd", "quadrupole_coupling_size_MHz": 129, "highest_NQR_line_MHz": 38.3}, "Si": {"Vzz_1e21_V_per_m2": -6.47, "asymmetry": 0.0}, "B": {"Vzz_1e21_V_per_m2": -0.06, "asymmetry": 0.0, "Vzz_axis": "along c", "isotope": "11B", "quadrupole_coupling_size_MHz": 0.059, "highest_NQR_line_MHz": 0.029}}}, "structure": {"cell": {"a": 5.76, "c": 17.983}, "sites": [["Ca", "6c", 0, 0, 0.2802], ["Pd", "18h", 0.1585, 0.8415, 0.1034], ["Si", "3a", 0, 0, 0], ["B", "3b", 0, 0, 0.5]], "relaxed_in": "r²SCAN", "starting_structure": "a calculated one from the Alexandria database"}, "ground_state": {"method": "r²SCAN", "program": "our DFT code", "energy_above_hull_meV_per_atom": 55, "magnetic_order": "none"}, "repeats": [{"of": "a calculation of field gradients", "report": ["Electric field gradients at B, by VASP in r²SCAN, for the crystal at rest. Vzz is the tensor's principal value of largest size, in 10²¹ V/m², and η its asymmetry. C_Q is the size of eQVzz/h, for ¹¹B, which has spin 3/2 and Q = +40.59 mb. Every atom is held where it was in our DFT code's calculation of the field gradients.", "B: Vzz = −0.049 along c and η = 0, so ¹¹B has C_Q = 0.048 MHz and its NQR line at 0.024 MHz. A coarser mesh of k-points changes it by 17%.", "Vzz at other sites: Ca +0.73, Pd −9.57, Si −6.58.", "In our tests in r²SCAN, gradients of under 10²¹ V/m² differed between the two codes by 0.09 × 10²¹ or more at one site in ten.", "The number of sites follows from the structure, which the repeat holds, so it isn't checked."]}], "notes_on_the_results": {"notes": ["At B, a coarser mesh of k-points changes the gradient by 13%.", "By Löwdin's projections, B's p orbital along the axis of Vzz holds 0.92 electrons, and the two across it 0.87 each on average. These counts move charge from anions to cations, so they compare only between sites with like neighbours, and to about 0.03 electron. In our tests an imbalance of under 0.2 electron followed the gradient poorly.", "At Ca, Pd and Si, a coarser mesh of k-points may change the gradient by up to a quarter, or by 0.04 × 10²¹ V/m² where it is small."]}, "run_times": {"this_property": ["Our DFT code, r²SCAN single point with electric field gradients, 2 runs (10 atoms): 9 s (11×11×11 k-mesh) and 22 s (2,560 k-points) on 16 vCPUs.", "Our DFT code, r²SCAN single point (10 atoms, 675 k-points): 44 s on 4 vCPUs (Intel Xeon).", "Together these used 11 vCPU-minutes."]}}